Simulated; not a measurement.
{"formula": "Zn2NiAsO6", "space_group": "C2/c", "property": "electric field gradients and quadrupole couplings", "method": {"name": "r²SCAN+U (U = 2.4 eV on Ni)", "program": "our DFT code", "known_error": "In our tests on 74 crystals, none a known magnet or with a U, 83 quadrupole couplings lay typically 10% from the measured ones, but small ones can be far off, and in four salts with nearly degenerate d orbitals Fe's Mössbauer splittings were mostly 1.6 to 3 times too large."}, "notes": ["The gradients are for atoms at rest. Vzz is the tensor's principal value of largest size. A coupling is the size of eQVzz/h, for the isotope's tabulated quadrupole moment Q (Stone, IAEA, INDC(NDS)-0833, 2021). A site's number counts its element's sites in the structure's order.", "The gradient at Ni is less sure than the known error says. In our repeats of gradients over 0.3 × 10²¹ V/m² that passed our other checks, our DFT code's and VASP's sizes differed by over a quarter at 17 of 48 sites of Ni and 12 of 44 of Ir, against 4% of all others.", "The gradients are those of the magnetic state, whose order, uneven filling of the orbitals or slight distortion can give a site a gradient or an asymmetry that the structure's symmetry forbids. Where it makes a site's atoms differ, the largest is given. An NQR line leaves out the hyperfine field of that order, which would split it.", "The remaining notes are on the crystal's structure and ground state.", "In our tests on oxides, the gap in r²SCAN with a U missed measured ones by 0.5 eV on average, and was about as often too wide as too narrow.", "r²SCAN+U can choose the wrong magnetic order, or give one to a crystal that really has none."], "caution": "The crystal's structure or ground state is in some doubt; see the notes after the results.", "values": {"sites": {"Zn": {"Vzz_1e21_V_per_m2": -2.91, "asymmetry": 0.31, "isotope": "67Zn", "quadrupole_coupling_size_MHz": 8.57, "highest_NQR_line_MHz": 2.52}, "Ni": {"Vzz_1e21_V_per_m2": -3.96, "asymmetry": 0.13, "isotope": "61Ni", "quadrupole_coupling_size_MHz": 15.5, "highest_NQR_line_MHz": 7.78}, "As": {"Vzz_1e21_V_per_m2": -1.1, "asymmetry": 0.55, "Vzz_axis": "at 42° to its shortest bond (to O)", "isotope": "75As", "quadrupole_coupling_size_MHz": 8.3, "highest_NQR_line_MHz": 4.35}, "O1": {"Vzz_1e21_V_per_m2": -12.3, "asymmetry": 0.51, "isotope": "17O", "quadrupole_coupling_size_MHz": 7.63, "highest_NQR_line_MHz": 2.19}, "O2": {"Vzz_1e21_V_per_m2": -5.75, "asymmetry": 0.47, "isotope": "17O", "quadrupole_coupling_size_MHz": 3.56, "highest_NQR_line_MHz": 1.03}, "O3": {"Vzz_1e21_V_per_m2": 11.9, "asymmetry": 0.74, "isotope": "17O", "quadrupole_coupling_size_MHz": 7.36, "highest_NQR_line_MHz": 2.03}}}, "structure": {"cell": {"a": 9.446, "b": 8.492, "c": 5.14, "beta": 94.99}, "sites": [["Zn", "8f", 0.1855, 0.0987, 0.291], ["Ni", "4e", 0, 0.4162, 0.25], ["As", "4e", 0, 0.7582, 0.25], ["O", "8f", 0.0992, 0.2629, 0.0743], ["O", "8f", 0.1063, 0.4137, 0.6253], ["O", "8f", 0.1262, 0.1065, 0.6457]], "relaxed_in": "r²SCAN+U (U = 2.4 eV on Ni)", "starting_structure": "a calculated one from the Alexandria database"}, "ground_state": {"method": "r²SCAN+U", "program": "our DFT code", "energy_above_hull_meV_per_atom": 18, "magnetic_order": "antiferromagnetic"}, "notes_on_the_results": {"notes": ["By Löwdin's projections, As's p orbital along the axis of Vzz holds 0.66 electrons, and the two across it 0.67 each on average. These counts move charge from anions to cations, so they compare only between sites with like neighbours, and to about 0.03 electron. In our tests an imbalance of under 0.2 electron followed the gradient poorly.", "The remaining notes are on the crystal's structure and ground state.", "The electrons with a U may settle in several states, and this is the lowest that a search found in this cell."]}, "run_times": {"this_property": ["Our DFT code, r²SCAN+U single point with electric field gradients (40 atoms, 90 k-points, spin-polarised): 59 s on 16 vCPUs (AMD EPYC).", "Our DFT code, r²SCAN+U single point (40 atoms, 90 k-points, spin-polarised): 73 s on 16 vCPUs (AMD EPYC).", "Together these used 35 vCPU-minutes."]}}